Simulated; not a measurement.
{"formula": "K2Tl2Te2S", "space_group": "C2/m", "property": "relaxed structure and formation energy", "method": {"name": "r²SCAN+rVV10", "program": "our DFT code"}, "notes": ["A learned potential took the relaxation's first steps, and DFT finished it. No distortion of lower symmetry was looked for, except any that an order of spins or orbitals brings, so the crystal may be unstable against one.", "The values with spin–orbit coupling rest on a further run, with no atom moved. All the others leave it out. In our tests on six compounds, our DFT code and VASP differed by 0.01 eV per atom on average in the coupling's effect on the formation energy.", "The hull is built from a list of measured and predicted phases of these elements, in the same method. Most of those were relaxed by a learned potential and then loosely by DFT, which in a few left the potential's cell as it was.", "Without spin–orbit coupling, which lowers free atoms of Tl, Pb, Bi and Po, the cohesive energy is too high.", "The formation energy is relative to bcc K, hcp Tl, trigonal Te and orthorhombic S₈.", "Our list of phases has no other structure of this formula, so none was compared."], "caution": "Some of these results are doubtful; see the notes after them.", "values": {"formation_energy_eV_per_atom": -0.711, "energy_above_hull_meV_per_atom": 62, "cohesive_energy_eV_per_atom": 2.8, "band_gap_eV": 0.0, "states_at_fermi_level_per_eV_per_atom": 0.03, "unenhanced_sommerfeld_coefficient_mJ_per_K2_per_mol_of_atoms": 0.08, "density_g_per_cm3": 5.12, "volume_Å3_per_atom": 35.87, "magnetic_order": "none", "formation_energy_with_spin_orbit_eV_per_atom": -0.698, "band_gap_with_spin_orbit_eV": 0.0, "states_at_fermi_level_with_spin_orbit_per_eV_per_atom": 0.03, "dimensions_of_bonding": 3, "is_polar": false, "nearest_neighbours_Å": {"Tl–S": 2.65, "Tl–Te": 3.04, "K–S": 3.16}, "neighbours": {"K": "2 S at 3.16 Å (92° apart) and 4 Te (2 at 3.61 and 2 at 3.88 Å) [distorted KS₂Te₄ trigonal prism]", "Tl": "1 S at 2.65 Å and 3 Te (2 at 3.04 and 1 at 3.20 Å) [TlSTe₃, with angles of 98, 102 and 126°]", "Te": "3 Tl (2 at 3.04 and 1 at 3.20 Å) and 4 K (2 at 3.61 and 2 at 3.88 Å)", "S": "2 Tl at 2.65 Å (180° apart) and 4 K at 3.16 Å"}, "shortest_distances_of_other_pairs_Å": {"Tl–Tl": 3.92}, "lowest_mixture_of_other_formulas": [{"formula": "Tl5Te3", "space_group": "I4/mcm", "share_of_atoms": 0.381, "formation_energy_eV_per_atom": -0.338, "structure_is_from": "the Materials Project"}, {"formula": "K3TlS3", "space_group": "P2_1/c", "share_of_atoms": 0.333, "formation_energy_eV_per_atom": -1.063, "structure_is_by_analogy": true}, {"formula": "K2Te2", "space_group": "Pbam", "share_of_atoms": 0.286, "formation_energy_eV_per_atom": -1.014, "structure_is_by_analogy": true}], "energy_above_that_mixture_meV_per_atom": 62}, "structure": {"cell": {"a": 15.504, "b": 4.567, "c": 8.312, "beta": 121.44}, "sites": [["K", "4i", 0.464, 0, 0.2222], ["Tl", "4i", 0.1921, 0, 0.2754], ["Te", "4i", 0.1594, 0, 0.6256], ["S", "2a", 0, 0, 0]], "relaxed_in": "r²SCAN+rVV10", "before_relaxation": {"source": "a calculated one from the Alexandria database", "space_group": "C2/m", "cell": {"a": 15.456, "b": 4.667, "c": 8.688, "beta": 121.62}, "sites": [["K", "4i", 0.4621, 0, 0.2152], ["Tl", "4i", 0.1935, 0, 0.2809], ["Te", "4i", 0.1553, 0, 0.6151], ["S", "2a", 0, 0, 0]]}}, "notes_on_the_results": {"notes": ["The states at the Fermi level are averaged over about 0.1 eV. Its bands overlap so little that this average may be what gives it most of them, so they and the Sommerfeld coefficient are only rough.", "Through its 3 Te and 1 S, Tl shares edges with 2 Tl, and corners with 3 Tl (Tl–Te/S–Tl 98 to 180°). That count leaves out K.", "No moments survive from a start with parallel spins.", "Any gap is under 0.05 eV, as the valence and conduction bands touch or nearly do.", "With spin–orbit coupling it has no gap, as the valence and conduction bands overlap by at least 0.05 eV. Without it there is none, as they touch.", "Its bands, in r²SCAN+rVV10, touch or overlap only slightly, and that functional can close a real gap."], "on_the_method": {"known_error": "On compounds with a large volume per atom in our tests, it missed measured formation enthalpies by 0.06 eV per atom and volumes by 1.7% on average. Its competing phases and elements may have used any of our builds. Put on one zero, their energies agreed within 0.13 meV per atom in nine of ten, but about one magnetic run in fifty ended in another state."}}, "run_times": {"relaxation_and_ground_state": ["The learned potential PET-MAD, first guess at the structure, which DFT may not use (7 atoms): 15 s on 4 vCPUs (Intel Xeon).", "Our DFT code, r²SCAN+rVV10 single point, 3 runs (7 atoms): from 8 s (48 k-points, light settings) to 12 s (48 k-points, spin-polarised, light settings) on 4 vCPUs (Intel Xeon), summing to 31 s.", "Our DFT code, r²SCAN+rVV10 relaxation, 3 runs (7 atoms): from 7 s (80 k-points, 8 steps) to 10 s (144 k-points, 2 steps) on 16 vCPUs, summing to 24 s.", "Our DFT code, r²SCAN+rVV10 single point with band energies (7 atoms, 96 k-points, bands at 140 k-points): 13 s on 16 vCPUs (Intel Xeon).", "Our DFT code, r²SCAN+rVV10 single point with band energies, 2 runs (7 atoms, 96 k-points): 9 s (bands at 10 k-points) and 12 s (bands at 15 k-points) on 4 vCPUs (Intel Xeon).", "Our DFT code, r²SCAN+rVV10 single point with density of states (7 atoms, 108 k-points, 864-point k-mesh for the density of states): 21 s on 16 vCPUs (Intel Xeon).", "Our DFT code, r²SCAN+rVV10+SOC single point with density of states (7 atoms, 108 k-points, 864-point k-mesh for the density of states): 3.0 min on 16 vCPUs (Intel Xeon).", "Our DFT code, r²SCAN+rVV10+SOC single point with band energies, 2 runs (7 atoms, 108 k-points): 7 s (bands at 13 k-points) and 23 s (with a search for the band edges over many further k-points) on 16 vCPUs.", "Together these used 75 vCPU-minutes."]}}